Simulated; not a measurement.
{"formula": "Y2InSe", "space_group": "R-3m", "property": "optical response and colour of a metal", "method": {"name": "r²SCAN+rVV10", "program": "dft", "known_error": "In our tests on 21 metals, its reflectance near 633 nm missed the measured one by 4 percentage points in the median, but by 19 to 28 in copper, TiN and AuAl₂, and in an earlier test by 38 in VN."}, "notes": ["The spectrum is that of independent particles, without local fields or spin–orbit coupling. The free electrons' damping isn't calculated, but taken as 0.1 eV. The transitions between bands are smeared by 0.1 eV, and their lifetimes, which would smooth peaks and dips, are left out.", "A reflectance is a flat surface's at normal incidence, and the colour is that of its mirror reflection in daylight. They and ε are means over polarisations. The film is free-standing and has that mean ε, and the sunlight is AM1.5G. The sphere is far smaller than the wavelength, and a value for a range is a mean over photon energy.", "The lowest plasmon is taken as the first energy at which ε₁ rises through zero with an ε₂ under 2, or under 5 if that zero is sharp. The strongest peak of energy loss can lie far higher. Over 8 eV ε₁ often grazes zero, so the plasmon can be many eV wide, and another zero could have counted. Its energy hasn't been tested against measurement."], "caution": "The crystal's structure or ground state is in some doubt; see the notes after the results.", "values": {"unscreened_plasma_energy_of_free_electrons_eV": 3.69, "least_unscreened_plasma_energy_over_polarisations_eV": 3.48, "polarisation_of_plasmon_and_onset": "none, as they are those of the mean ε", "lowest_plasmon_eV": 12.8, "interband_onset_eV": null, "reflectance_percent": {"450 nm": 35, "550 nm": 51, "633 nm": 56, "650 nm": 55}, "permittivity_at_633_nm": {"ε1": -3.4, "ε2": 16}, "interband_ε2": {"0.5 eV": 7.0, "0.75 eV": 12, "1 eV": 23, "1.25 eV": 25, "1.5 eV": 24, "2 eV": 15, "3 eV": 7.5, "5 eV": 7.5}, "plasmonic_quality_−ε1/ε2_at_633_nm": 0.22, "colour_CIELAB": {"L*": 77, "a*": -1, "b*": 16, "C*": 16}, "sunlight_absorbed_by_an_opaque_piece_percent": 49, "daylight_through_a_10_nm_film_percent": 37, "width_of_hyperbolic_range_eV": 0.0, "absorption_of_a_small_sphere_in_water_um2_per_um3": {"400 to 700 nm": 26, "700 to 1350 nm": 5.6}, "mean_interband_ε2_from_800_to_2500_nm": 19}, "structure": {"cell": {"a": 3.96, "c": 23.247}, "sites": [["Y", "6c", 0, 0, 0.2418], ["In", "3a", 0, 0, 0], ["Se", "3b", 0, 0, 0.5]], "relaxed_in": "r²SCAN+rVV10", "starting_structure": "a calculated one from the Alexandria database"}, "ground_state": {"method": "r²SCAN+rVV10", "program": "dft", "energy_above_hull_meV_per_atom": 42, "magnetic_order": "none"}, "notes_on_the_results": {"notes": ["The free electrons' plasma energy is 3.69 eV (3.8 across c and 3.5 along c). The mean ε₁ first rises through zero at 0.69 eV, but with an ε₂ of 15 that is too damped to count as a plasmon. The lowest zero that is sharp, or has little loss, is the plasmon at 12.80 eV.", "Up to 8 eV, the mean ε₂ of the transitions between bands has local peaks of 25 at 1.2 eV and 8.9 at 4.6 eV. It is already over 1 at 0.3 eV, the lowest energy that is looked at, so no onset is given. A clear window, in which it stays under 1 just above the plasmon, is looked for only where the plasmon lies under 5 eV.", "At 633 nm, by axis, ε is −6.1 + 14i across c and 2.0 + 18i along c. Depending on the polarisation, it reflects 59% across c and 50% along c, a contrast of 8 points by the unrounded values.", "Between 0.5 and 5 eV, a small sphere of it in water absorbs with its most prominent peak at 3.40 eV, where its cross-section for each volume is 40 μm² per μm³ and ε is 0.41 + 5.7i for the polarisation that absorbs most. By 5 eV that cross-section has risen further, to 61. The sphere's plasmon needs ε₁ near −3.5 and a small ε₂.", "From 5.74 eV to 6.61 eV, ε₁ is negative for one polarisation and positive for another, and that is the widest of several such stretches. But to count as hyperbolic it has to be larger in size than ε₂ in both, and no such range is 0.05 eV wide. Within that stretch it comes nearest at 6.31 eV, where ε is −2.2 + 4.7i across c and 2.4 + 5.1i along c.", "The remaining notes are on the crystal's structure and ground state.", "The crystal lies 42 meV per atom above another structure of this formula, one from Alexandria in space group Cmcm."]}, "run_times": {"this_property": ["r²SCAN+rVV10 single point with independent-particle optics (4 atoms, 722 k-points, 361-point k-mesh for the optics, 66 bands, k·p interpolation between the k-points): 32 s on 4 vCPUs (AMD EPYC)."]}}